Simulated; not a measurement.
{"formula": "Bi6WO12", "space_group": "R-3", "property": "self-trapping of a carrier as a small polaron", "of": {"carrier": "hole"}, "method": {"name": "r²SCAN+rVV10 supercell at one k-point, searched from several distortions in PBEsol, with the carrier's self-interaction avoided by taking its energy from an orbital of the distorted, neutral cell and its forces from a run with a twentieth of it, and corrected for the cell's size", "program": "VASP 6.6.1, with our DFT code for the permittivities, and pydefect 0.10.1 for the correction", "known_error": "In 34 cases in oxides and halides, of which only three were free holes, it agreed with measurement on whether a carrier traps itself."}, "notes": ["The supercell has 76 atoms, and its images lie 10.4 Å apart. In that cell, at one mean-value k-point, away from Γ, VASP relaxed five starting distortions with PBEsol, and then with r²SCAN+rVV10 the two lowest that stayed localised. In r²SCAN+rVV10, at that k-point, the undistorted cell's highest filled orbital is 73% on O and 25% on Bi, counting only what lies within spheres about the atoms. The hole's level is the energy of the highest filled orbital of the distorted, neutral cell.", "The values leave out spin–orbit coupling.", "The remaining notes are on the crystal's structure and ground state.", "Without spin–orbit coupling, a wide gap in r²SCAN+rVV10 of an oxide of Bi is typically within about 10% of the measured edge of absorption.", "With spin–orbit coupling a gap in r²SCAN+rVV10 is usually too narrow, so it needn't be nearer the real one than the gap without."], "caution": "Some of these results are doubtful; see the notes after them.", "structure": {"cell": {"a": 10.357, "c": 9.315}, "sites": [["Bi", "18f", 0.0474, 0.2407, 0.6582], ["W", "3a", 0, 0, 0], ["O", "18f", 0.0423, 0.1704, 0.8835], ["O", "18f", 0.0398, 0.2012, 0.3869]], "relaxed_in": "r²SCAN+rVV10", "starting_structure": "a calculated one from the Alexandria database"}, "values": {"trapping_energy_eV": null}, "ground_state": {"method": "r²SCAN+rVV10", "program": "our DFT code", "energy_above_hull_meV_per_atom": 16, "magnetic_order": "none"}, "notes_on_the_results": {"notes": ["The numbers below aren't settled, and the hole may not be trapped at all, since it is spread over many atoms, and bound only by the correction for the cell's size.", "The hole traps itself, and gains 0.22 eV over a free one at the valence-band top. Its level lies 1.00 eV above that edge, and the distortion costs 0.78 eV of that.", "22% of its orbital is on one Bi, with 49% in all on five O nearby. The Bi's 5 bonds to O, of 2.19 to 2.61 Å, shorten by between 0.01 and 0.15 Å. At one O, the angle between its two bonds closes from 142° to 133°.", "These energies already include pydefect's correction for the cell's small size, mostly for the ions' polarisation beyond it. It lowers the hole's energy by 0.24 eV and deepens its level by 0.49 eV, but those parts depend on the supercell, and only the totals belong to the crystal. The correction uses a high-frequency permittivity of 6.1 to 6.2 by axis, and a static permittivity of 37 to 82 by axis.", "Hopping barrier: not settled, since at a hop's midpoint the carrier spreads too far for this cell to show whether it is still bound."]}, "run_times": {"this_property": ["Our DFT code, r²SCAN single point, 2 runs (19 atoms): 6 s (54 k-points) and 16 s (162 k-points) on 4 vCPUs (Intel Xeon 6975P-C).", "Our DFT code, r²SCAN single point with band energies, 2 runs (19 atoms, 54 k-points): 12 s (bands at 40 k-points) and 15 s (bands at 47 k-points) on 4 vCPUs.", "Our DFT code, r²SCAN DFPT Γ-point phonons, permittivity and Born charges with their ground state (19 atoms, 4×4×4 k-mesh, further k-points of its own for the field's response): 67 s on 16 vCPUs (AMD EPYC).", "pydefect, finite-size charge corrections, 10 runs: 4 to 8 s each on 4 vCPUs (AMD EPYC), summing to 53 s."]}}